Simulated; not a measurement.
{"conductor": "PdSi (MnP type)", "space_group": "Pnma (62)", "shape": "a free-standing wire along [001]", "atoms_in_the_bare_cut's_repeat": "Pd6Si6", "nominal_diameter_nm_at_r²SCAN's_lattice": 0.61, "series": ["The wires of PdSi (MnP type) along [001]"], "about": "The ballistic conductance counts the channels that are open along the current, with the atoms at rest. It's the most that this perfect periodic structure could pass, with ideal contacts, and isn't a resistivity: a real line conducts far less once it's longer than a mean free path, and roughness can scatter its surface's states most.", "method": "Plane-wave PAW DFT in VASP, in r²SCAN, PBEsol, RPBE and PBEsol+SOC, at 450 eV, with the datasets Si and Pd, about 11 Å of vacuum and no dipole correction. The structure is r²SCAN's, and in PBEsol and RPBE it's scaled evenly to that method's own bulk volume, without being relaxed again. PBEsol+SOC adds spin–orbit coupling to PBEsol's converged potential, without further self-consistency. The self-consistent run, which gives the work function, has a Gaussian smearing of 0.06 eV, and k-points that span 60 Å or more. In its fixed potential we took the bands and their slopes at 51 k-points in r²SCAN, on a mesh that is 9 times as fine near the Fermi level. Our own script then continued each level linearly across its cell of that mesh, found the chemical potential at 300 K, and averaged the number of open channels over the electrons' energies. The bulk's values are calculated likewise, along the same direction. The nominal diameter and cross-section are those of a cylinder that holds the conductor's atoms at the bulk's mean volume for an atom. The excess energy is at 0 K, over as much of the bulk crystal as its atoms make. 1 fΩ m² is 10⁻¹⁵ Ω m², and one quantum is 77.5 µS.", "structure_found_by": "Of the round cuts of about this diameter through the crystal, we took the one that breaks the fewest bonds for its girth and keeps near the formula, by a count of bonds and not by DFT. It keeps r²SCAN's bulk lattice along its axis, in the shortest repeat. PBEsol relaxed all its atoms, both as cut and from a shaken start with no symmetry. The shaken one ended no lower, to within 5 meV, so r²SCAN then relaxed the other. Longer repeats and other packings weren't searched, so it needn't be the lowest form, and a real wire might reconstruct or break up. r²SCAN's relaxation has 0.1 eV of smearing, and k-points that span 80 Å or more. With those it also tried a start with parallel moments and one with mixed signs. No moment of 0.1 μB stayed that lowers the cell by 3 meV, so the final runs start with no spin. r²SCAN was also searched again with its final run's settings, from parallel and mixed moments, and the lowest settled state is taken if it's over 3 meV lower, in that method alone and with no further relaxation.", "tests": "Our sums gave free electrons' exact conductance within 1% in one, two and three dimensions, but they can miscount at a node or a small gap, usually upwards, unless the mesh there is very fine. Several metals' bulk conductances are within about 1% of those that a second code, our DFT code, gave by another method, and CoSi's and CuAl2's within 3%. A finer mesh moved most tested bulks' by at most about 1%. In six wires, of Cu, Ru, Mo, NiAl, CoSi and NbAs, a cutoff of 600 eV, 5 Å more vacuum or denser k-points in the self-consistent run moved r²SCAN's conductance by at most 1.3%, its excess energy by 0.2% and its work function by 0.09 eV (2%). Two other settings matter more. ", "lab_check": "The conductance hasn't been checked against measurements. The work functions missed our check, on 24 clean faces of ten elements, in films of 1.5 nm or more, against Derry, Kern and Worth's recommended values (as arXiv:1902.07811 quotes them). On average r²SCAN's were 0.28 eV (5.9%) off, PBEsol's 0.20 eV (4.2%) and RPBE's 0.41 eV (8.7%), mostly too low, where our mark was 5%. Their changes between faces were 38 to 43% off, against a mark of 35%, though about 89% had the right sign.", "results": {"r²SCAN": {"ballistic_conductance_along": {"[001]": {"in_quanta_of_2e2_over_h": 1.5, "per_area_of_the_cross_section_per_fOhm_m2": 0.401, "the_bulk's_per_fOhm_m2": 0.457, "over_the_bulk's": 0.876, "quanta_with_the_chemical_potential_shifted_by_eV": {"-0.2": 1.66, "-0.1": 1.07, "+0.1": 1.06, "+0.2": 1.01}, "conductivity_over_the_bulk's_if_all_states_had_one_lifetime": 0.251}}, "density_of_states_at_the_chemical_potential_per_eV_and_atom_of_the_conductor": 0.62, "the_bulk's_density_of_states": 0.25, "work_function_eV": 4.84, "excess_energy_eV_per_atom": 0.997, "excess_energy_per_nominal_surface_J_m2": 1.64}, "PBEsol": {"lengths_scaled_by": 0.9943, "ballistic_conductance_along": {"[001]": {"in_quanta_of_2e2_over_h": 1.63, "per_area_of_the_cross_section_per_fOhm_m2": 0.442, "the_bulk's_per_fOhm_m2": 0.463, "over_the_bulk's": 0.955, "quanta_with_the_chemical_potential_shifted_by_eV": {"-0.2": 2.01, "-0.1": 1.18, "+0.1": 1.09, "+0.2": 1.01}, "conductivity_over_the_bulk's_if_all_states_had_one_lifetime": 0.3}}, "density_of_states_at_the_chemical_potential_per_eV_and_atom_of_the_conductor": 0.625, "the_bulk's_density_of_states": 0.26, "work_function_eV": 4.84, "excess_energy_eV_per_atom": 1.085, "excess_energy_per_nominal_surface_J_m2": 1.8}, "RPBE": {"lengths_scaled_by": 1.0116, "ballistic_conductance_along": {"[001]": {"in_quanta_of_2e2_over_h": 1.62, "per_area_of_the_cross_section_per_fOhm_m2": 0.424, "the_bulk's_per_fOhm_m2": 0.442, "over_the_bulk's": 0.959, "quanta_with_the_chemical_potential_shifted_by_eV": {"-0.2": 1.95, "-0.1": 1.13, "+0.1": 1.08, "+0.2": 1.03}, "conductivity_over_the_bulk's_if_all_states_had_one_lifetime": 0.297}}, "density_of_states_at_the_chemical_potential_per_eV_and_atom_of_the_conductor": 0.655, "the_bulk's_density_of_states": 0.273, "work_function_eV": 4.68, "excess_energy_eV_per_atom": 0.78, "excess_energy_per_nominal_surface_J_m2": 1.25}, "PBEsol+SOC": {"lengths_scaled_by": 0.9943, "ballistic_conductance_along": {"[001]": {"in_quanta_of_2e2_over_h": 1.06, "per_area_of_the_cross_section_per_fOhm_m2": 0.287, "the_bulk's_per_fOhm_m2": 0.462, "over_the_bulk's": 0.621, "quanta_with_the_chemical_potential_shifted_by_eV": {"-0.2": 1.97, "-0.1": 1.15, "+0.1": 1.05, "+0.2": 1.01}, "conductivity_over_the_bulk's_if_all_states_had_one_lifetime": 0.167}}, "density_of_states_at_the_chemical_potential_per_eV_and_atom_of_the_conductor": 0.58, "the_bulk's_density_of_states": 0.261}}, "agreement_on_the_conductance_per_area": {"[001]": {"range_across_methods_as_percent_of_their_mean": 40, "it_is": "below the bulk's in every method"}}, "inside_the_wire": {"about": "In r²SCAN. The shares of the conductance along [001] weigh each state by its projections on the atoms' spheres, which favour d orbitals.", "a_bond_joins_atoms_of_the_ideal_cut_within_A": 2.93, "percent_of_the_bulk's_bonds_lost": 41, "mean_change_in_a_bond's_length_percent": -3.5, "widest_distance_across_between_nuclei_A": 5.2, "percent_of_atoms_that_lost_a_bond": 92, "percent_of_the_conductance_on_those": 97}, "structure_in_r²SCAN": {"repeat_A": [[6.1375, 0.0, 0.0]], "currents'_directions": {"[001]": [1.0, 0.0, 0.0]}, "atoms_A": [["Si", 5.742, 4.15, 7.324], ["Pd", 1.873, 4.15, 8.377], ["Pd", 1.276, 4.15, 5.483], ["Si", 2.814, 2.667, 6.595], ["Pd", 4.978, 2.658, 5.645], ["Pd", 4.251, 2.681, 8.497], ["Si", 2.814, 5.633, 6.595], ["Si", 3.527, 4.15, 4.527], ["Pd", 4.978, 5.642, 5.645], ["Pd", 4.251, 5.619, 8.497], ["Si", 0.16, 2.918, 9.536], ["Si", 0.16, 5.382, 9.536]]}, "run_times": ["r²SCAN relaxation of a bulk crystal, in VASP, 2 runs (8 atoms): 133 to 293 s each on 16 vCPUs (AMD EPYC).", "r²SCAN bands of a bulk crystal, in VASP (8 atoms): 978 s on 32 vCPUs (AMD EPYC).", "PBEsol relaxation of a bulk crystal, in VASP, 2 runs (8 atoms): 43 to 218 s each on 16 vCPUs (Intel Xeon).", "PBEsol bands of a bulk crystal, in VASP (8 atoms): 445 s on 32 vCPUs (AMD EPYC).", "RPBE relaxation of a bulk crystal, in VASP, 2 runs (8 atoms): 90 to 262 s each on 16 vCPUs (AMD EPYC, Intel Xeon).", "RPBE bands of a bulk crystal, in VASP (8 atoms): 380 s on 32 vCPUs (AMD EPYC).", "PBEsol bands with spin–orbit coupling of a bulk crystal, in VASP (8 atoms): 1,431 s on 32 vCPUs (AMD EPYC).", "PBEsol relaxation of a wire, in VASP, 2 runs (12 atoms): 168 to 266 s each on 32 vCPUs (AMD EPYC).", "r²SCAN relaxation of a wire, in VASP (12 atoms): 231 s on 32 vCPUs (Intel Xeon).", "r²SCAN single point of a wire, in VASP, 4 runs (12 atoms): 151 to 332 s each on 32 vCPUs (AMD EPYC).", "r²SCAN bands of a wire, in VASP (12 atoms): 480 s on 32 vCPUs (Intel Xeon).", "r²SCAN single point of a bulk crystal, in VASP (8 atoms): 352 s on 16 vCPUs (Intel Xeon).", "PBEsol bands of a wire, in VASP (12 atoms): 221 s on 32 vCPUs (Intel Xeon).", "PBEsol single point of a bulk crystal, in VASP (8 atoms): 123 s on 16 vCPUs (AMD EPYC).", "RPBE bands of a wire, in VASP (12 atoms): 203 s on 32 vCPUs (Intel Xeon).", "RPBE single point of a bulk crystal, in VASP (8 atoms): 82 s on 16 vCPUs (AMD EPYC).", "PBEsol bands with spin–orbit coupling of a wire, in VASP (12 atoms): 735 s on 32 vCPUs (Intel Xeon)."]}